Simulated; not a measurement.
{"formula": "Ba2GeTe2F2", "space_group": "P-4m2", "property": "orbital make-up of the electronic states", "method": {"name": "r²SCAN+rVV10, with Löwdin's projections of the states", "program": "our DFT code", "known_error": "In our tests on 61 crystals, our DFT code and VASP agreed within 0.05 eV on a centre and 1 point on a share nine times in ten, but another choice of orbitals often changes a share by 10 to 60% of itself, and typically moves a centre by 0.1 eV, or by 0.3 for an early metal's d and 0.7 for a metal's p."}, "notes": ["Our DFT code projects the states on free atoms' orbitals, made orthogonal by Löwdin's method, and our own script averages over energy, so counts and shares are approximate.", "A shell's centre is the mean energy of the middle 80% of its filled states, over all its element's atoms, and its marks are the means around their 10% and 90% points. Its count includes its share of the bonds, so a formally empty shell has one too.", "What a shell has below the lowest energy that is counted, as in the 2s bands of N, O and F, is left out, so its count can be short.", "Energies are from the valence-band top, and states are counted down to −12 eV, or −17 for Ba 5p, Ge 4s and Te 5s. A shell may have gaps between its marks, so its centre is a mean and needn't be a level. Weight in a distant band can pull a mark far out, and the centre too.", "The shares of the highest filled and the lowest empty state are means over any states that are degenerate with them. Those within 0.3 eV can differ, since a flatter band nearby can outweigh that state.", "The rest of the states lies in shells that aren't named, such as most elements' outer s, or in no orbital, as between the atoms. Most metals' empty p shells aren't projected on, so their neighbours' counts and shares take in part of that weight.", "The empty d shell of Ba is projected on for the shares, and not for the counts.", "The d shell of Ba is wide enough to take in part of the neighbours' states, so its weight in the filled states can be too high.", "These states are calculated without spin–orbit coupling, which would split Ba 5p and Te 5p.", "The remaining notes are on the crystal's structure and ground state.", "Without spin–orbit coupling, a narrow gap in r²SCAN+rVV10 of a compound of Sb, Te, Hg or Tl can be too wide as well as too narrow.", "With spin–orbit coupling a gap in r²SCAN+rVV10 is usually too narrow, so it needn't be nearer the real one than the gap without."], "values": {"filled_shells": {"Ba 5p": {"electrons_per_atom": 6.0, "centre_eV": -13.19, "lower_mark_eV": -13.4, "upper_mark_eV": -12.3}, "Ge 4s": {"electrons_per_atom": 1.9, "centre_eV": -7.11, "lower_mark_eV": -11.1, "upper_mark_eV": -0.3}, "Ge 4p": {"electrons_per_atom": 2.0, "centre_eV": -3.39, "lower_mark_eV": -9.0, "upper_mark_eV": -2.3}, "Te 5s": {"electrons_per_atom": 1.8, "centre_eV": -10.7, "lower_mark_eV": -11.6, "upper_mark_eV": -8.4}, "Te 5p": {"electrons_per_atom": 4.8, "centre_eV": -2.04, "lower_mark_eV": -4.1, "upper_mark_eV": -0.5}, "F 2p": {"electrons_per_atom": 5.7, "centre_eV": -5.66, "lower_mark_eV": -5.9, "upper_mark_eV": -5.3}}, "shares_within_0.3_eV_of_the_valence_band_top_percent": {"Te 5p": 63, "Ge 4s": 18, "Ba 5d": 10, "Te 5s": 2, "Ge 4p": 1, "F 2p": 1, "the rest": 4}, "shares_within_0.3_eV_of_the_conduction_band_bottom_percent": {"Ge 4p": 53, "Te 5p": 14, "Te 5s": 11, "Ba 5d": 9, "the rest": 12}, "shares_of_the_highest_filled_state_percent": {"Te 5p": 68, "Ge 4s": 19, "Ba 5d": 8, "Te 5s": 2, "F 2p": 1, "the rest": 3}, "shares_of_the_lowest_empty_state_percent": {"Ge 4p": 55, "Te 5s": 13, "Ba 5d": 11, "Te 5p": 8, "the rest": 13}}, "structure": {"cell": {"a": 4.481, "c": 10.038}, "sites": [["Ba", "2g", 0, 0.5, 0.3584], ["Ge", "1a", 0, 0, 0], ["Te", "2g", 0, 0.5, 0.8158], ["F", "1c", 0.5, 0.5, 0.5], ["F", "1d", 0, 0, 0.5]], "relaxed_in": "r²SCAN+rVV10", "starting_structure": "a calculated one from the Open Quantum Materials Database"}, "ground_state": {"method": "r²SCAN+rVV10", "program": "our DFT code", "energy_above_hull_meV_per_atom": 97, "magnetic_order": "none"}, "notes_on_the_results": {"notes": ["The highest energy at which Ba 5p holds most of the states is −12.94 eV, and the next band begins 1.30 eV above that."]}, "run_times": {"this_property": ["Our DFT code, r²SCAN+rVV10 single point with density of states, 2 runs (7 atoms, 147 k-points, 1,014-point k-mesh for the density of states): 18 s each on 16 vCPUs (AMD EPYC).", "Of these, the runs added for the analysis of the shells (methods run: r²SCAN+rVV10) used 4.8 vCPU-minutes.", "Of these, the runs added for the analysis of the band edges (methods run: r²SCAN+rVV10) used 4.8 vCPU-minutes.", "A calculation may also rest on runs that weren't added for it."]}}